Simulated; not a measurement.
{"formula": "Bi2NpMoO8", "space_group": "Cmmm", "property": "relaxed structure and formation energy", "method": {"name": "r²SCAN", "program": "dft", "known_error": "On compounds of Pa to Cm in our tests, with or without rVV10, it missed over 50 measured formation enthalpies by 0.07 to 0.08 eV per atom and 147 volumes by 2.2% on average."}, "notes": ["A learned potential took the relaxation's first steps, and DFT finished it. No distortion of lower symmetry was looked for, except any that an order of spins or orbitals brings, so the crystal may be unstable against one.", "The values with spin–orbit coupling rest on a further run, with no atom moved and the spins started along c. All the others leave it out. With Pa to Cm we haven't tested the coupling's effect on the formation energy against measurement, and it can differ much between functionals and between programs.", "The hull is built from a list of measured and predicted phases of these elements, in the same method. Most of those were relaxed by a learned potential and then loosely by DFT, which in a few left the potential's cell as it was.", "In our tests the cohesive energies of 22 transition metals missed by 0.4 eV per atom on average, and a compound carries its elements' errors in proportion.", "In our tests the cohesive energies of Th to Cm missed by up to 1 eV per atom.", "Without spin–orbit coupling, which lowers free atoms of Tl, Pb, Bi and Po, the cohesive energy is too high.", "A label such as O1 counts that element's sites, in the structure's order.", "Our list of phases has no other structure of this formula, so none was compared.", "A partly filled 5f shell has several states in r²SCAN, and a calculation can end in one that is up to 0.1 eV per atom above the lowest, with another gap and another ranking of the magnetic orders.", "The moments on neptunium are the spins alone, without the orbital moment, which opposes the spin and is usually as large or larger. The real moments on neptunium, and their order, may be quite different, or they may vanish.", "Neptunium has no stable isotope, so this crystal is radioactive.", "Its gap is called direct or indirect in the zone of the magnetic cell, which is twice as large as the crystal's primitive cell and folds its bands. r²SCAN puts the filled 5f levels of neptunium too high and the empty ones too low, so the real gap may be much wider than r²SCAN's, as it was by 1.5 to 2 eV in our tests of three dioxides.", "r²SCAN can choose the wrong magnetic order, or give one to a crystal that really has none."], "caution": "Some of these results are doubtful; see the notes after them.", "values": {"formation_energy_eV_per_atom": -2.052, "energy_above_hull_meV_per_atom": 178, "cohesive_energy_eV_per_atom": 5.16, "band_gap_eV": 0.41, "gap_is_direct": false, "least_direct_gap_eV": 0.43, "density_g_per_cm3": 8.12, "volume_Å3_per_atom": 14.97, "magnetic_order": "antiferromagnetic", "kind_of_order_is_decided_in_this_method": true, "net_moment_μB_per_formula_unit": 0.0, "formation_energy_with_spin_orbit_eV_per_atom": -1.968, "band_gap_with_spin_orbit_eV": 0.32, "dimensions_of_bonding": 3, "is_polar": false, "nearest_neighbours_Å": {"Mo–O": 1.86, "Np–O": 2.22, "Bi–O": 2.25}, "neighbours": {"Bi": "6 O (2 at 2.25, 2 at 2.36 and 2 at 2.44 Å) [BiO₆ octahedron, angles 79 to 95°]", "Np": "6 O (2 at 2.22 and 4 at 2.28 Å) [NpO₆ octahedron, angles 69 to 111°]", "Mo": "6 O (2 at 1.86 and 4 at 1.98 Å) [MoO₆ octahedron, angles 81 to 99°]", "O1": "1 Np at 2.22 Å and 2 Bi at 2.25 Å", "O2": "1 Mo at 1.86 Å and 2 Bi at 2.44 Å", "O3": "1 Mo at 1.98 Å, 1 Np at 2.28 Å and 1 Bi at 2.36 Å"}, "shortest_distances_of_other_pairs_Å": {"Bi–Bi": 3.29, "Np–Mo": 3.37, "Bi–Mo": 4.0}, "lowest_mixture_of_other_formulas": [{"formula": "Bi2MoO6", "space_group": "Pca2_1", "share_of_atoms": 0.75, "formation_energy_eV_per_atom": -1.745, "structure_is_from": "the Materials Project"}, {"formula": "NpO2", "space_group": "Fm-3m", "share_of_atoms": 0.25, "formation_energy_eV_per_atom": -3.689, "structure_is_from": "the Materials Project"}], "energy_above_that_mixture_meV_per_atom": 178}, "structure": {"cell": {"a": 7.305, "b": 7.289, "c": 6.749}, "sites": [["Bi", "4k", 0, 0, 0.2561], ["Np", "2b", 0.5, 0, 0], ["Mo", "2c", 0.5, 0, 0.5], ["O", "4g", 0.1967, 0, 0], ["O", "4h", 0.246, 0, 0.5], ["O", "8n", 0, 0.323, 0.2781]], "relaxed_in": "r²SCAN", "before_relaxation": {"source": "a calculated one from the Alexandria database", "space_group": "Cmmm", "cell": {"a": 7.25, "b": 7.391, "c": 6.829}, "sites": [["Bi", "4k", 0, 0, 0.2612], ["Np", "2b", 0.5, 0, 0], ["Mo", "2c", 0.5, 0, 0.5], ["O", "4g", 0.2264, 0, 0], ["O", "4h", 0.2166, 0, 0.5], ["O", "8n", 0, 0.3241, 0.2535]]}}, "notes_on_the_results": {"notes": ["Through its 6 O, Bi shares edges with 2 Bi, and corners with 4 Np and 4 Mo. Through its 6 O, Np shares edges with 2 Mo, and corners with 8 Bi. Through its 6 O, Mo shares edges with 2 Np, and corners with 8 Bi.", "The formation energy is relative to rhombohedral Bi, α-Np, bcc Mo and O₂ molecules.", "Against the structure on which the magnetic orders were first compared, the lowest one's relaxation strains the crystal by up to 2.1% and shifts atoms by up to 0.11 Å.", "Spin–orbit coupling changes the gap by at most a third, and on average narrows the direct gaps by under a third of the least one, so the bands are taken not to be inverted by it."]}, "run_times": {"relaxation_and_ground_state": ["The learned potential PET-OMat, first guess at the structure, which DFT may not use (12 atoms): 7 s on 4 vCPUs (AMD EPYC).", "r²SCAN single point, 5 runs (12 atoms): from 22 s (150 k-points, light settings) to 75 s (192 k-points, spin-polarised, light settings) on 4 vCPUs (Intel Xeon), summing to 4.4 min.", "r²SCAN single point, 12 runs (spin-polarised): from 17 s (24 atoms, 75 k-points, light settings) to 8.7 min (24 atoms, 128 k-points) on 16 vCPUs (Intel Xeon), summing to 25 min.", "r²SCAN relaxation, 2 runs (spin-polarised): 86 s (12 atoms, 216 k-points, 10 steps) and 11 min (24 atoms, 120 k-points, 12 steps) on 16 vCPUs (Intel Xeon).", "r²SCAN relaxation, 2 runs (24 atoms, spin-polarised, 9 steps): 11 min (120 k-points) and 18 min (108 k-points) on 32 vCPUs (Intel Xeon).", "r²SCAN relaxation, with its SCF unconverged, 2 runs (24 atoms, spin-polarised): 3.1 min (120 k-points) and 5.9 min (108 k-points) on 16 vCPUs (Intel Xeon).", "r²SCAN single point with band energies, 3 runs (24 atoms, spin-polarised): from 2.6 min (32 k-points, bands at 13 k-points) to 7.1 min (128 k-points, bands at 20 k-points) on 16 vCPUs (Intel Xeon), summing to 17 min.", "r²SCAN+SOC single point with band energies, 2 runs (24 atoms, 32 k-points): 29 min (bands at 13 k-points) and 85 min (with a search for the band edges over many further k-points) on 16 vCPUs (Intel Xeon).", "Together these used 63 vCPU-hours."]}}